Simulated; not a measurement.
{"formula": "La6WO12", "space_group": "R-3", "property": "point defect", "of": {"defect": "Cl on O's site", "site": ["O", "18f", 0.04, 0.8649, 0.8937]}, "method": {"name": "HSE06 supercell at one k-point, with the atoms held where r²SCAN left them after a search in PBEsol, and corrected for its size", "program": "VASP 6.6.1, with our DFT code for the band gap and the permittivities, and pydefect 0.10.1 for the correction", "known_error": "Twenty donors' levels were 0.13 eV from measured ones on average, but the eight deeper than 0.1 eV were 0.3 off and the worst 1.2."}, "notes": ["Only the nearest neighbours are listed, so longer bonds may be left out.", "In such a compound of W, HSE06's gap may be too wide as well as too narrow, and the levels' depths err with it.", "The remaining notes are on the crystal's structure and ground state.", "In a wide-gap oxide of Ti, V, Nb, Ta, Mo or W, the gap in r²SCAN is typically 0 to 15% below the measured edge of absorption, by our tests."], "caution": "Some of these results are doubtful; see the notes after them.", "values": {"host_band_gap_eV": 4.57, "stable_charges": [1, 0], "transition_levels": [{"charges": "+1/0", "above_valence_band_eV": 3.59, "below_conduction_band_eV": 0.98}]}, "structure": {"cell": {"a": 10.305, "c": 9.935}, "sites": [["La", "18f", 0.0477, 0.7916, 0.6487], ["W", "3a", 0, 0, 0], ["O", "18f", 0.0372, 0.8095, 0.4045], ["O", "18f", 0.04, 0.8649, 0.8937]], "relaxed_in": "r²SCAN", "starting_structure": "a calculated one from the Alexandria database"}, "ground_state": {"method": "r²SCAN", "program": "our DFT code", "energy_above_hull_meV_per_atom": 0, "magnetic_order": "none"}, "notes_on_the_results": {"notes": ["Charges from +1 to −1 were calculated, in a supercell of 57 atoms whose images lie 9.9 Å apart. There, at one mean-value k-point, away from Γ, VASP relaxed ten defect structures with PBEsol, and then, with r²SCAN, the best at each charge that the defect held. A relaxation stops, often at its first step in the second functional, once it is predicted to gain under 4 meV more in the first or 8 meV in the second, and that gain is counted. One that runs out of steps may have up to 50 meV left. The size correction (after Kumagai and Oba) uses a static permittivity of 20 to 29 by axis. Of two sites it is on the one that is lowest at a charge of +1, by 0.89 eV in PBEsol. Its other charges were started only there, and on another site its levels may differ.", "VASP then ran HSE06 on two of the defect's structures and on the perfect cell, with the atoms held. Those are the states that were stable in r²SCAN or might become so, and the hybrid hasn't tested any other charge. The valence-band top is the perfect cell's highest level, moved by r²SCAN's step from its k-point to the true top, and the gap of 4.6 eV is HSE06's by our DFT code. These values leave out spin–orbit coupling, which narrows the ground state's gap by 0.10 eV.", "As the Fermi level rises through the gap, the defect's charge goes from +1 to 0. (+1/0) lies 3.59 eV above the valence-band top and 0.98 eV below the conduction-band bottom. No negative state was found to be stable in the gap.", "Counting from the valence-band top, the study from r²SCAN's energies, in the same gap, has (+1/0) at 3.67 eV.", "At a charge of +1, it has 1 W at 2.52 Å, 3 La at 2.74 to 2.95 Å and 4 O at 2.86 to 3.01 Å, where O had 1 W at 1.95 Å, 3 La at 2.56 to 2.77 Å and 4 O at 2.67 to 2.84 Å, and lies 0.3 Å off the site. At a charge of 0, with one unpaired electron and 85% of the atoms' spin on one W, it has 1 W at 2.49 Å, 3 La at 2.74 to 2.95 Å and 2 O at 2.85 to 2.98 Å, where O had 1 W at 1.95 Å, 3 La at 2.56 to 2.77 Å and 2 O at 2.67 Å, and lies 0.3 Å off the site.", "At a charge of −1 the extra electrons spread widely from each of the search's usual starting structures that settled in PBEsol, whose conduction band lies too low. A DX centre isn't ruled out."]}, "run_times": {"this_property": ["Our DFT code, r²SCAN single point (19 atoms, 54 k-points): 10 s on 4 vCPUs (AMD EPYC).", "Our DFT code, HSE06 single point with band energies (19 atoms, 3×3×3 k-mesh, bands at 3 k-points): 98 s on 16 vCPUs (AMD EPYC).", "Our DFT code, r²SCAN single point with band energies (19 atoms, 81 k-points, bands at 4 k-points): 17 s on 4 vCPUs (AMD EPYC).", "Our DFT code, r²SCAN DFPT Γ-point phonons, permittivity and Born charges with their ground state (19 atoms, 54 k-points, further k-points of its own for the field's response): 55 s on 16 vCPUs (AMD EPYC).", "pydefect, finite-size charge corrections, 11 runs: 2 to 4 s each on 4 vCPUs, summing to 33 s.", "Its runs, timed or not, include those on the perfect crystal, and the semilocal search for the defect's structures."]}}